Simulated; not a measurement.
{"subject": "Si with C on 3.12% of the Si sites (1.5×10²¹ cm⁻³)", "series": ["Dopants on 3.12% of the Si sites of Si (1.5×10²¹ cm⁻³)", "C in Si"], "host": {"name": "Si", "space_group": "Fd-3m", "conventional_vectors_ang": {"a": [5.444, 0.0, 0.0], "b": [0.0, 5.444, 0.0], "c": [0.0, 0.0, 5.444]}, "about": "Its lattice was relaxed beforehand in our DFT code, with r²SCAN.", "conduction_edge_at": "0.83 of the way from Γ to X", "valence_edge_at": "Γ"}, "cell": {"about": "One neutral dopant in a periodic cell with the undoped lattice, so the dopants form an ordered array, all of them substitutional, with no pairs, clusters or compensating defects. It doesn't show whether so much can be dissolved, or how much of it would be active in a real sample. In particular, one neutral dopant can't form a negative DX centre by taking another's electron.", "formula": "Si31C", "nearest_dopants_apart_ang": 9.4, "vectors_ang": [[-5.444, 5.444, 5.444], [5.444, -5.444, 5.444], [5.444, 5.444, -5.444]]}, "structure": {"method": "r²SCAN in VASP 6.6.1 (our patched build), on a k-mesh of 3×3×3, through Γ, with our own optimiser. PBEsol first relaxed 6 starts with no symmetry in a cell of 64 atoms: the dopant on its site, with its neighbours moved out or in, with a bond broken in either of two ways, and shaken. r²SCAN then relaxed the lowest few there, each with the symmetry that it nearly had, and the best once more with no symmetry and a bond stretched. The lowest, and up to three others that might be lower at this concentration, were then relaxed in this cell. A form with less symmetry is taken only if it's lower by about 0.03 eV. In r²SCAN, a dopant whose valence differs from the replaced atom's began with a moment, and unless one is given lost it, or was lower without it. A hybrid's own relaxation, which wasn't run, might trap a carrier that this leaves free.", "site": "Si site, beside 4 Si", "point_group": "-43m", "keeps_the_site's_symmetry": true, "dopant's_move_ang": 0.0, "bonds_ang": ["Si 2.027", "Si 2.027", "Si 2.027", "Si 2.027"], "the_replaced_atom's_bonds_ang": ["Si 2.357", "Si 2.357", "Si 2.357", "Si 2.357"], "atoms_near_the_dopant_ang": ["C 0.000 0.000 0.000", "Si -1.170 1.170 1.170", "Si -1.170 -1.170 -1.170", "Si 1.170 -1.170 1.170", "Si 1.170 1.170 -1.170", "Si -0.010 -2.661 2.661", "Si -0.010 2.661 -2.661", "Si -2.661 -0.010 2.661", "Si 2.661 2.661 0.010", "Si 2.661 0.010 2.660", "Si -2.661 2.661 -0.010", "Si 0.010 2.661 2.660", "Si 0.010 -2.661 -2.661", "Si 2.661 -0.010 -2.661", "Si 2.661 -2.661 -0.010", "Si -2.661 0.010 -2.661", "Si -2.661 -2.661 0.010"]}, "lattice_strain": {"method": "r²SCAN in VASP 6.6.1 (our patched build): the doped cell's stress, less the undoped cell's and corrected for the plane waves' cutoff and the forces left on its atoms, over the host's stiffness. This is the strain that would free the cell, to first order, averaged over the dopant's orientations. It includes the free carriers' own effect. The bands below are at the undoped lattice, and the gap's further change is the undoped host's under this strain, in r²SCAN.", "known_error": "Against measured lattices, for 17 dopants in Si, Ge, diamond, GaAs, GaSb and two oxides, the median error in the strain over the dopants' density was 0.25 Å³, or 9%, with every sign right, which passed our check. In those oxides, Nb's in SrTiO₃ was 1% too large, and Sn's in In₂O₃ 37% too small. It has no layered host.", "mean_linear_strain_percent": -1.244, "linear_strain_over_the_dopants'_density_ang3": -8.03, "gap's_further_change_eV": -0.063}, "bands": {"method": "Each method is a self-consistent run in VASP 6.6.1 (our patched build) on the structure above, with a Gaussian smearing of 0.08 eV and no spin–orbit coupling. Our own script unfolds its orbitals by projecting them on the host's Bloch states. A doped cell's band edge is where most of the weight of the host's edge state has gone, so the dopant's own states may lie in the gap beyond it. Where the dopant splits degenerate states, an edge or valley is the mean of those that fold onto one k-point of the cell. Changes are from the same cell with no dopant, and an edge's own shift is against the mean potential at the cores of the host's atoms beyond the dopant's neighbours. A share on an atom is that of the weight within all the atoms' spheres. Carriers count as free where over half of their orbital (or 35%, if that gives a whole number of them) lies on the host's few states nearest the edge, or nearly all on its nearest dozen, and the edge itself holds some. Two filled orbitals that share one such state evenly count as one. The plane waves reach 430 eV, with the PAW files C_GW and Si_GW. The array folds host states near the conduction edge onto each other, and the dopant's self-consistent potential mixes them. The scattering potential is the root-mean-square matrix element between those that first become nearly level, about 0.13 eV from the edge and 1.15 Å⁻¹ apart, times the cell's volume. Where a second band is nearly level at the same wavevector, the mean includes the element with it too, which may be zero by symmetry. In the Born approximation the rate of scattering between them goes as its square. It isn't a mobility, and says nothing of scattering between other states. It's left out where the dopant mixes them strongly with further levels.", "known_error": "For 11 isovalent dopants in tetrahedral hosts and In₂O₃, HSE06's change of gap, with the lattice free, always had the measured sign, and a median error of 0.02 eV, or 18% (15 to 34% in the meta-GGAs). It missed our check on the differences between one host's dopants. In our tests on F in ZnO and Al in Si, a cutoff of 620 eV with finer grids moved the meta-GGAs' change of gap, Fermi level and mass by at most 1%. For Al in 54 atoms of Si, a finer k-mesh moved HSE06's by 3%, 1% and under 1%. The array's shape matters. For 147 dopants in two shapes of cell, scaled to one concentration, r²SCAN's change of gap differed by a median of 0.012 eV (28% of it), and for one in ten by over 0.04 eV, or more than its own size.", "HSE06, a screened hybrid": {"k_mesh": "2×2×2, shifted off Γ", "spin": "It was run without spin.", "outcome": "It gives no free carriers.", "undoped_gap_eV": 1.142, "gap_change_eV": 0.018, "conduction_edge": {"shift_eV": 0.022, "weight_kept_percent": 95, "on_the_dopant_percent": 2.7}, "valence_edge": {"shift_eV": 0.004, "weight_kept_percent": 93, "on_the_dopant_percent": 2.7}, "gap_between_the_cell's_filled_and_empty_bands_at_the_k_points_run_eV": 1.16, "conduction_band_at_the_level_that_one_electron_for_each_dopant_would_reach": {"slope_over_the_undoped_band's": 0.96, "at_each_pair_of_k_points": [0.96, 0.96, 0.96], "with_only_the_seven_nearest_put_down_to_the_array": 0.94, "with_the_array's_own_slowing": 0.93, "weight_kept_percent": 93, "on_the_dopant_percent": 2.9, "mostly_in_its_shell": "s", "on_the_replaced_atom_when_undoped_percent": 3.1}, "scattering_potential_for_electrons_eV_ang3": 19.0}, "r²SCAN, a meta-GGA": {"k_mesh": "6×6×6, shifted off Γ", "spin": "It was run without spin.", "outcome": "It gives no free carriers.", "undoped_gap_eV": 0.779, "gap_change_eV": 0.013, "conduction_edge": {"shift_eV": 0.016, "weight_kept_percent": 94, "on_the_dopant_percent": 3.2}, "valence_edge": {"shift_eV": 0.003, "weight_kept_percent": 93, "on_the_dopant_percent": 2.9}, "gap_between_the_cell's_filled_and_empty_bands_at_the_k_points_run_eV": 0.792, "conduction_band_at_the_level_that_one_electron_for_each_dopant_would_reach": {"slope_over_the_undoped_band's": 0.95, "at_each_pair_of_k_points": [0.95, 0.95, 0.96], "with_only_the_seven_nearest_put_down_to_the_array": 0.93, "with_the_array's_own_slowing": 0.92, "weight_kept_percent": 92, "on_the_dopant_percent": 3.2, "mostly_in_its_shell": "s", "on_the_replaced_atom_when_undoped_percent": 3.1}, "scattering_potential_for_electrons_eV_ang3": 21.0}, "TASK, a meta-GGA made for band gaps": {"k_mesh": "6×6×6, shifted off Γ", "spin": "It was run without spin.", "outcome": "It gives no free carriers.", "undoped_gap_eV": 1.024, "gap_change_eV": 0.015, "conduction_edge": {"shift_eV": 0.011, "weight_kept_percent": 93, "on_the_dopant_percent": 3.6}, "valence_edge": {"shift_eV": -0.004, "weight_kept_percent": 93, "on_the_dopant_percent": 2.9}, "gap_between_the_cell's_filled_and_empty_bands_at_the_k_points_run_eV": 1.039, "conduction_band_at_the_level_that_one_electron_for_each_dopant_would_reach": {"slope_over_the_undoped_band's": 0.95, "at_each_pair_of_k_points": [0.95, 0.95, 0.96], "with_only_the_seven_nearest_put_down_to_the_array": 0.92, "with_the_array's_own_slowing": 0.91, "weight_kept_percent": 90, "on_the_dopant_percent": 3.6, "mostly_in_its_shell": "s", "on_the_replaced_atom_when_undoped_percent": 3.1}, "scattering_potential_for_electrons_eV_ang3": 25.0}, "LAK, a meta-GGA made for gaps and bonding": {"k_mesh": "6×6×6, shifted off Γ", "spin": "It was run without spin.", "outcome": "It gives no free carriers.", "undoped_gap_eV": 1.137, "gap_change_eV": 0.01, "conduction_edge": {"shift_eV": 0.016, "weight_kept_percent": 93, "on_the_dopant_percent": 3.3}, "valence_edge": {"shift_eV": 0.006, "weight_kept_percent": 93, "on_the_dopant_percent": 2.7}, "gap_between_the_cell's_filled_and_empty_bands_at_the_k_points_run_eV": 1.147, "conduction_band_at_the_level_that_one_electron_for_each_dopant_would_reach": {"slope_over_the_undoped_band's": 0.95, "at_each_pair_of_k_points": [0.95, 0.95, 0.95], "with_only_the_seven_nearest_put_down_to_the_array": 0.92, "with_the_array's_own_slowing": 0.91, "weight_kept_percent": 91, "on_the_dopant_percent": 3.4, "mostly_in_its_shell": "s", "on_the_replaced_atom_when_undoped_percent": 3.1}, "scattering_potential_for_electrons_eV_ang3": 21.0}, "agreement": "The methods agree on the number of free carriers. At the undoped lattice the gap widens in HSE06, r²SCAN and TASK, and changes by no more than 0.01 eV in LAK."}, "run_times": ["PBEsol relaxation of a doped cell in VASP, 6 runs (64 atoms): 235 to 425 s each on 8 vCPUs (AMD EPYC).", "r²SCAN relaxation of a doped cell in VASP (64 atoms): 669 s on 16 vCPUs (AMD EPYC).", "r²SCAN relaxation of a doped cell in VASP (64 atoms): 1,366 s on 32 vCPUs (AMD EPYC).", "r²SCAN relaxation of a doped cell in VASP (32 atoms): 260 s on 8 vCPUs (AMD EPYC).", "r²SCAN stress of the doped cell in VASP (32 atoms): 562 s on 8 vCPUs (AMD EPYC).", "r²SCAN stress of the undoped cell in VASP (32 atoms): 415 s on 8 vCPUs (Intel Xeon).", "r²SCAN bands of the doped cell in VASP (32 atoms): 646 s on 16 vCPUs (AMD EPYC).", "r²SCAN bands of the undoped cell in VASP (32 atoms): 430 s on 16 vCPUs (Intel Xeon).", "TASK bands of the doped cell in VASP (32 atoms): 365 s on 16 vCPUs (AMD EPYC).", "TASK bands of the undoped cell in VASP (32 atoms): 248 s on 16 vCPUs (AMD EPYC).", "LAK bands of the doped cell in VASP (32 atoms): 390 s on 16 vCPUs (AMD EPYC).", "LAK bands of the undoped cell in VASP (32 atoms): 287 s on 16 vCPUs (AMD EPYC).", "HSE06 bands of the doped cell in VASP (32 atoms): 1,156 s on 16 vCPUs (AMD EPYC).", "HSE06 bands of the undoped cell in VASP (32 atoms): 1,048 s on 16 vCPUs (AMD EPYC)."]}